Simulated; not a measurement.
{"formula": "C12H16Cl2N2Si", "space_group": "P-1", "property": "band gap under pressure", "method": {"name": "r²SCAN+rVV10, from cells of slightly less and more volume with the shape and atoms relaxed, at 0 K", "program": "dft", "known_error": "In our tests of r²SCAN on nine mostly stiff crystals without moments, the gap's dE/d ln V was on average 1.0 eV from the measured one and its dE/dP 7 meV per GPa, though a soft crystal's error per GPa can be many times that."}, "notes": ["Its molecules, chains or layers are only weakly bound to one another, so the modulus, and any slope per GPa, is rough.", "The remaining notes are on the crystal's structure and ground state.", "In a crystal of molecules, the gap in r²SCAN+rVV10 was typically 35 to 45% narrower than by G₀W₀ in our tests."], "structure": {"cell": {"a": 5.911, "b": 7.277, "c": 8.363, "alpha": 67.12, "beta": 77.63, "gamma": 79.59}, "sites": [["N", "2i", 0.2506, 0.8695, 0.8712], ["H", "2i", 0.0529, 0.93, 0.6789], ["H", "2i", 0.1654, 1.002, 0.1094], ["H", "2i", 0.1741, 0.7016, 0.478], ["H", "2i", 0.2151, 0.3752, 0.0992], ["H", "2i", 0.27, 0.3935, 0.3801], ["H", "2i", 0.3274, 0.9125, 0.3577], ["H", "2i", 0.4655, 0.7977, 0.0568], ["H", "2i", 0.4787, 0.6717, 0.4041], ["Si", "1a", 0, 0, 0], ["C", "2i", 0.2192, 0.8599, 0.7209], ["C", "2i", 0.339, 0.7615, 0.4578], ["C", "2i", 0.3736, 0.3078, 0.1543], ["C", "2i", 0.386, 0.7668, 0.6243], ["C", "2i", 0.4058, 0.3181, 0.3102], ["C", "2i", 0.4503, 0.7872, 0.9338], ["Cl", "2i", 0.0905, 0.3102, 0.8008]], "relaxed_in": "r²SCAN+rVV10", "starting_structure": "a measured one from the Crystallography Open Database"}, "values": {"gap_slope_with_pressure_meV_per_GPa": -93.8, "gap_slope_with_log_volume_eV": 1.2, "least_direct_gap_slope_with_log_volume_eV": 1.18, "hydrostatic_bulk_modulus_GPa": 12.8}, "ground_state": {"method": "r²SCAN+rVV10", "program": "dft", "energy_above_hull_meV_per_atom": 190, "band_gap_eV": 3.62, "magnetic_order": "none"}, "notes_on_the_results": {"notes": ["With 2% less and more volume (steps of 0.02 in ln V), and the shape and atoms relaxed, the pressure changes by +0.28 and −0.23 GPa, which is a bulk modulus of 12.8 GPa. Each 1% of volume changes a by 0.42%, b by 0.35% and c by 0.25%, and the angles too.", "The r²SCAN+rVV10 gap changes by −25 meV when squeezed and by +23 meV when stretched, so dE/d ln V is 1.20 eV and dE/dP is −93.8 meV per GPa.", "The least direct gap changes by −25 meV when squeezed and by +22 meV when stretched, so its dE/d ln V is 1.18 eV and its dE/dP is −92.2 meV per GPa.", "The remaining notes are on the crystal's structure and ground state.", "Its volume ends 6% smaller than in the measured structure from which it began. The calculation leaves out thermal and zero-point expansion."]}, "run_times": {"this_property": ["r²SCAN+rVV10 relaxation in a fixed cell, 11 runs (33 atoms, 140 k-points): from 11 s (1 step) to 82 s (9 steps) on 16 vCPUs, summing to 8.1 min.", "r²SCAN+rVV10 single point with band energies, 3 runs (33 atoms, 36 k-points, bands at 81 k-points): 14 s each on 16 vCPUs (Intel Xeon), summing to 42 s.", "Together these used 2.3 vCPU-hours."]}}